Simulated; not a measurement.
{"formula": "TiRuIrIn", "space_group": "F-43m", "property": "Seebeck coefficient against doping and temperature", "of": {"carriers": "electrons"}, "method": {"name": "Boltzmann equation at a constant relaxation time, on r²SCAN's bands with spin–orbit coupling", "program": "The DFT code and BoltzTraP2 26.3.1", "known_error": "In our tests on six undoped semimetals at 300 K, it had the wrong sign in four, and missed the measured coefficients by 9 to 177 μV/K. In later tests with the DFT code on ScAs and WSi₂, whose bands overlap by over 1 eV, it had the right signs, and missed their small coefficients by up to 7 μV/K. Our only test on a doped crystal whose bands overlap by over 0.1 eV in r²SCAN was Cu₃SbSe₄, which is really a semiconductor, and there it missed measured coefficients by up to 340 μV/K."}, "notes": ["BoltzTraP2 interpolated the bands from 467 k-points that symmetry leaves distinct, and misses further points near the edges by about 2 meV.", "In an intermetallic compound of a transition metal, HSE06 can make the gap far too wide.", "Each mass is that of one parabolic band with as many electrons and the same conductivity or Seebeck coefficient. Those are of the electrons alone, and count the undoped crystal's own among them.", "While one sign of carrier conducts, the coefficient depends on how the relaxation time changes with energy, and not on its length. The second set of values has scattering in proportion to the density of states, which in doped crystals missed measurements by more, nearly always falling short, and sometimes had the wrong sign. Among undoped semimetals it had the measured sign in CoSi, NbP, NbAs, TaAs and ScAs, but on r²SCAN's bands not in Fe₂VAl.", "Doping only moves the Fermi level in the static crystal's bands, which is crude at 10²¹ per cm³. Phonon drag and polarons are left out, and whether the crystal can be so doped or so heated isn't calculated."], "caution": "Some of these results are doubtful; see the notes after them.", "structure": {"cell": {"a": 6.279}, "sites": [["Ti", "4a", 0, 0, 0], ["Ru", "4c", 0.25, 0.25, 0.25], ["Ir", "4d", 0.75, 0.75, 0.75], ["In", "4b", 0.5, 0.5, 0.5]], "relaxed_in": "r²SCAN", "starting_structure": "a calculated one from the Alexandria database"}, "values": {"net_doping_per_cm3": [1e+18, 1e+19, 1e+20, 1e+21], "seebeck_coefficient_microvolt_per_K": {"300 K": [-28, -32, -57, -67], "600 K": [-9, -12, -35, -100], "900 K": [9, 7, -8, -93]}, "seebeck_coefficient_with_scattering_by_density_of_states_microvolt_per_K": {"300 K": [88, 90, 101, 3], "600 K": [71, 72, 82, 90], "900 K": [64, 65, 71, 102]}, "conductivity_over_relaxation_time_1e18_per_ohm_m_s": {"300 K": [16, 16, 18, 45], "600 K": [24, 24, 24, 42], "900 K": [33, 33, 33, 42]}, "undoped_seebeck_coefficient_microvolt_per_K": {"300 K": -28, "600 K": -9, "900 K": 9}, "undoped_seebeck_coefficient_with_scattering_by_density_of_states_microvolt_per_K": {"300 K": 88, "600 K": 71, "900 K": 64}, "undoped_conductivity_over_relaxation_time_1e18_per_ohm_m_s": {"300 K": 16, "600 K": 24, "900 K": 33}, "undoped_carriers_of_each_sign_per_cm3": {"300 K": 1e+20, "600 K": 1.7e+20, "900 K": 2.7e+20}, "fermi_level_above_the_conduction_band_bottom_eV": {"300 K": [-0.01, 0.0, 0.01, 0.1], "600 K": [-0.05, -0.05, -0.03, 0.07], "900 K": [-0.1, -0.09, -0.08, 0.03]}, "conductivity_mass_in_electron_masses": {"300 K": [0.56, 0.57, 0.58, 0.68], "600 K": [0.71, 0.71, 0.72, 0.82], "900 K": [0.91, 0.91, 0.92, 1.0]}, "seebeck_mass_in_electron_masses": {"300 K": [3.0, 3.0, 3.0, 2.8], "600 K": [3.0, 3.0, 3.0, 2.9], "900 K": [3.0, 3.0, 3.0, 3.0]}, "highest_power_factor_over_relaxation_time_1e10_W_per_m_K2_s": {"300 K": 20, "600 K": 43, "900 K": 36}, "doping_at_that_power_factor_per_cm3": {"300 K": 8e+20, "600 K": 1e+21, "900 K": 1e+21}, "seebeck_coefficient_at_that_power_factor_microvolt_per_K": {"300 K": -72, "600 K": -100, "900 K": -93}, "overlap_of_these_bands_eV": 0.15}, "ground_state": {"method": "r²SCAN", "program": "dft", "energy_above_hull_meV_per_atom": 0, "magnetic_order": "none"}, "notes_on_the_results": {"notes": ["The undoped crystal's own electrons and holes change the coefficient by 10 μV/K or more up to 10²¹ per cm³ at 300 K, up to 10²¹ at 600 K and up to 10²¹ at 900 K, and the second set's often at heavier doping and lower temperature too. Those values, of which some even have their sign reversed, hang on the overlap, and on giving electrons and holes the same relaxation time. HSE06 gives these bands a gap of 0.26 eV.", "The bands have an overlap of 0.15 eV, against an overlap of 0.18 eV without spin–orbit coupling. A narrow gap or an overlap can change much with the method, and these results with it.", "Within 0.3 eV of their bottom, the conduction bands have minima at X (3 valleys). Valleys with a barrier of under 15 meV between them count as one.", "If the real crystal has a gap, even HSE06 may leave it too narrow or closed, since the structure was relaxed without one, which can move the bonds that set it.", "The undoped values hang on the overlap, and the coefficient above all on the assumption that electrons and holes have the same relaxation time. At 300 and 600 K the two sets disagree even in its sign, so the bands alone don't settle it.", "The highest power factor is sought among the dopings of 10¹⁷ to 10²¹ per cm³ that give the coefficient the carriers' own sign, and leave the Fermi level within 0.5 eV of the overlap. At 600 and 900 K it is still rising at one of those limits. At 300 and 900 K its coefficient is under 100 μV/K in size, so the carriers' own conduction of heat would leave a poor thermoelectric.", "The remaining notes are on the crystal's structure and ground state.", "The ground state's bands, in r²SCAN, touch or overlap only slightly, and that functional can close a real gap."]}, "run_times": {"this_property": ["r²SCAN+SOC single point with band energies (4 atoms, 1,024 k-points, bands at 35 k-points): 33 s on 4 vCPUs (Intel Xeon).", "r²SCAN+SOC single point with band energies, 3 runs (4 atoms, 1,024 k-points): from 5 s (bands at 106 k-points) to 20 s (bands at 129 k-points) on 16 vCPUs, summing to 32 s.", "BoltzTraP2, band interpolation and Boltzmann transport (4 atoms, 14 bands, 467 irreducible k-points): 38 s on 4 vCPUs (AMD EPYC).", "BoltzTraP2, band interpolation and search for valleys (4 atoms, 14 bands, 467 irreducible k-points): 44 s on 4 vCPUs (AMD EPYC).", "Together these used 16 vCPU-minutes."]}}